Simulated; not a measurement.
{"formula": "Cs3Cd2InBr8", "space_group": "P-3m1", "property": "effective masses", "method": {"name": "r²SCAN+rVV10 without spin–orbit coupling or phonons, as the bare bands' conductivity masses, averaged over each edge's carriers at 300 K", "program": "The DFT code and BoltzTraP2 26.3.1", "known_error": "In our tests against HSE06 with spin–orbit coupling, r²SCAN's mean masses were 8% off for the electrons of 12 semiconductors and 13% off for the holes of nine, which were mostly too light."}, "notes": ["A carrier's mass is the harmonic mean over directions.", "The distance to the next band is the least at one k-point, among the states within 0.1 eV of the edge.", "The remaining notes are on the crystal's structure and ground state.", "The gap of a halide in r²SCAN+rVV10 is typically 25 to 35% too narrow, by our tests."], "values": {"electron_mass_mₑ": 0.5, "electron_masses_by_direction_mₑ": {"in the ab plane": 0.36, "along c": 2.0}, "electron_density_of_states_mass_mₑ": 0.64, "effective_density_of_conduction_states_at_300_K_per_cm3": 1.3e+19, "conduction_bottom_at": "A", "distance_to_the_next_conduction_band_eV": 0.99, "hole_mass_mₑ": 1.5, "hole_masses_by_direction_mₑ": {"in the ab plane": 1.1, "along c": 5.9}, "hole_density_of_states_mass_mₑ": 2.5, "effective_density_of_valence_states_at_300_K_per_cm3": 9.8e+19, "valence_top_at": "K", "distance_to_the_next_valence_band_eV": 1.53}, "structure": {"cell": {"a": 7.9, "c": 10.324}, "sites": [["Cs", "1a", 0, 0, 0], ["Cs", "2d", "1/3", "2/3", 0.4001], ["Cd", "2d", "1/3", "2/3", 0.8229], ["In", "1b", 0, 0, 0.5], ["Br", "2d", "1/3", "2/3", 0.0674], ["Br", "6i", 0.1655, 0.8345, 0.7007]], "relaxed_in": "r²SCAN+rVV10", "starting_structure": "a calculated one from the Alexandria database"}, "ground_state": {"method": "r²SCAN+rVV10", "program": "dft", "energy_above_hull_meV_per_atom": 79, "magnetic_order": "none"}, "run_times": {"this_property": ["r²SCAN+rVV10 single point with band energies, 5 runs (14 atoms, 18 k-points): from 7 s (bands at 19 k-points) to 37 s (bands at 320 k-points) on 16 vCPUs (Intel Xeon), summing to 2.2 min.", "BoltzTraP2, band interpolation and Boltzmann transport (14 atoms, 2 bands, 282 irreducible k-points): 2 s on 4 vCPUs (AMD EPYC).", "Together these used 36 vCPU-minutes."]}}